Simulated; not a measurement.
{"formula": "SrCuScSe3", "space_group": "Cmcm", "property": "lattice thermal conductivity", "of": {"temperature_K": 600}, "method": {"name": "the phonons' Boltzmann equation with three-phonon, four-phonon and isotope scattering, and wave-like tunnelling between branches, on forces from r²SCAN", "program": "The DFT code, phono3py 4.13 and FourPhonon 1.3, with our own scripts for the force constants", "known_error": "In our tests near 300 K, some in PBEsol, crystals that were too anharmonic for this method or had imaginary modes came out at 0.3 to 4 times the measured value."}, "notes": ["The crystal is taken as perfectly ordered, and any mixing of its elements on one kind of site, as in a solid solution, would usually lower the conductivity, and greatly if their masses differ widely.", "An element's sites are numbered in the order in which the structure lists them.", "Wavevectors q are in the reciprocal axes of the conventional cell. After ≡ comes the shortest equivalent one.", "The remaining notes are on the crystal's structure and ground state.", "r²SCAN puts Cu's and Ag's filled d levels too high, so such a compound's gap is typically 0.6 to 1.1 eV too narrow, and can close."], "caution": "Some of these results are doubtful; see the notes after them.", "structure": {"cell": {"a": 3.987, "b": 13.438, "c": 10.186}, "sites": [["Sr", "4c", 0, 0.2484, 0.25], ["Cu", "4c", 0, 0.5296, 0.25], ["Sc", "4a", 0, 0, 0], ["Se", "4c", 0, 0.9249, 0.25], ["Se", "8f", 0, 0.366, 0.5573]], "relaxed_in": "r²SCAN", "starting_structure": "a calculated one, made by putting other elements into a structure from the Materials Project or the Crystallography Open Database and relaxing it with the learned potential PET-OMat"}, "values": {"conductivity_W_per_m_K": null}, "ground_state": {"method": "r²SCAN", "program": "dft", "energy_above_hull_meV_per_atom": 0, "magnetic_order": "none"}, "notes_on_the_results": {"notes": ["The conductivity isn't settled, since in displacements as large as thermal motion's at 600 K the cubic forces are 31.5% of the harmonic ones, and we trust force constants of the lattice at rest only up to 30%. Its phonons' widths are on average 6.7% of their frequencies. The fitted force constants give no imaginary phonon.", "The solution itself came to 1.07 W/(m K), as a mean over directions. That and the figures below may be far off, and count as no values. In our tests, crystals that were too anharmonic mostly came out at 0.4 to 0.9 times their measured conductivities, but CuI at 4 times. The force constants were fitted to the forces in 118 randomly displaced supercells, with Born charges found by perturbation theory with r²SCAN.", "By direction, the solution came to 1.63 W/(m K) along a, 0.72 along b and 0.84 along c.", "The heat capacity is 1.80 MJ/(m³ K). In displacements as large as classical thermal motion's, the cubic forces are 31% of the harmonic ones. The strongest bonds set that figure, which says little of a loosely held atom. Over all the modes, most of which carry little heat, the phonons' widths are on average 6.7% of their frequencies, and would be 4.4% without four-phonon scattering. Four-phonon collisions make 22% of the scattering of those that carry the heat.", "Half of the heat is carried by phonons below 44 cm⁻¹, and nine tenths below 151, in a spectrum that reaches 269. Half is carried by free paths of over 6.8 nm, in modes that hold 1.2% of the heat capacity. Half is carried by phonons that are faster than 2.2 km/s, and half by those that live longer than 3.2 ps. These medians follow whichever modes still carry the heat, so more scattering can raise them. Those figures are of the mean over directions. In the worst one, half of the heat is carried by modes that hold 0.16% of the heat capacity, and the carriers' velocities have a median component that way of 2.0 km/s, and their lifetimes a median of 7.6 ps. In the best, those are 1.1%, 1.9 km/s and 2.4 ps.", "By frequency, in steps of 25 cm⁻¹ from zero, the shares of the heat are 19, 36, 15, 8, 7, 5, 3, 2 and 3%, with 2% above 225. By branch, counted from the lowest at each wavevector, the first 6 carry 18, 22, 22, 4, 3 and 1%, and the other 30 together 30%.", "These are the 8 modes with the largest shares of the heat on this mesh of 750 wavevectors, each with its number of equivalent wavevectors, its frequency, speed and lifetime, and their joint share: branch 3 at q = (1/15, 0, 0), ×2, 27 cm⁻¹, 4.7 km/s, 24 ps, 4.6%; branch 3 at q = (0, 1/5, 0), ×2, 20 cm⁻¹, 4.0 km/s, 31 ps, 3.6%; branch 2 at q = (1/15, 1/5, 0), ×4, 19 cm⁻¹, 2.4 km/s, 42 ps, 3.5%; branch 3 at q = (1/15, 1/5, 0), ×4, 35 cm⁻¹, 4.5 km/s, 7.0 ps, 2.1%; branch 1 at q = (1/15, 1/5, 1/5), ×8, 21 cm⁻¹, 2.2 km/s, 12 ps, 1.7%; branch 1 at q = (0, 1/5, 1/5), ×4, 19 cm⁻¹, 2.6 km/s, 12 ps, 1.4%; branch 3 at q = (1/15, 0, 1/5), ×4, 37 cm⁻¹, 3.9 km/s, 5.7 ps, 1.4%; branch 2 at q = (0, 0, 1/5), ×2, 16 cm⁻¹, 2.4 km/s, 21 ps, 1.4%. The modes nearest Γ also stand for the longer waves that the mesh misses, so their shares, and those of the lowest frequencies, depend on the mesh. The four-phonon rates are sampled at random, so the lifetime and share of a mode that is scattered mostly that way can be far off.", "It would be 25% higher without four-phonon scattering, the same with one isotope of each element, and 1% lower by relaxation times, which treat every collision as resisting the flow. Tunnelling between modes gives 22% of it, or 0.23 W/(m K), which is left out of the shares of the heat above. Our own correction for the longest sound waves, which phono3py's mesh samples poorly, gives 9% of the conductivity. In grains of 100 nm, whose walls scatter every phonon, it is 0.94 W/(m K), or 88% as much. That includes 0.24 W/(m K) of tunnelling, which was calculated again with the walls' scattering added to the modes' widths. Of the heat in those grains, tunnelling aside, half is carried below 52 cm⁻¹ and nine tenths below 161, and the lowest three branches carry 55%. With tunnelling, the conductivity within such a grain is 1.43 W/(m K) along a, 0.59 along b and 0.79 along c. Tunnelling isn't calculated again for the mean values without four-phonon scattering and with one isotope of each element, but is held at 0.23 W/(m K).", "By the fitted force constants, the lowest optical mode at Γ is 55 cm⁻¹, with 43% of its kinetic energy on Se (34% on Se2), 39% on Sr and 12% on Sc; and the lowest mode of the waves that double the cell, at the zone-boundary point q = (1, 0, 0) ≡ (0, 1, 0), is 15 cm⁻¹, moving the atoms mostly along c, with 53% of its kinetic energy on Se (35% on Se2 and 18% on Se1), 23% on Sr and 15% on Sc. Under 40 cm⁻¹ the fit can be off by tens of cm⁻¹, and can hide a weak instability. A mode can be low because its atoms are heavy, so these shares needn't show which atom is held most loosely.", "At 600 K its phonons are strongly damped. Heat then also shifts their frequencies, which is left out, and can change the value by a third or more.", "A separate calculation of its harmonic spectrum, by frozen waves, found no imaginary mode at its own wavevectors."]}, "run_times": {"this_property": ["Drawing of randomly displaced supercells: 2 s on 4 vCPUs (AMD EPYC).", "r²SCAN single point, 98 runs: from 10 s (48 atoms, 2×2×2 k-mesh) to 87 s (60 atoms, 24 k-points) on 16 vCPUs, summing to 37 min.", "r²SCAN single point, 24 runs: from 25 s to 36 s (both of those: 36 atoms, 2×2×2 k-mesh) on 4 vCPUs (AMD EPYC), summing to 13 min.", "r²SCAN DFPT permittivity and Born charges with their ground state (12 atoms, 96 k-points, further k-points of its own for the field's response): 88 s on 16 vCPUs (AMD EPYC).", "phono3py and FourPhonon, phonon Boltzmann transport with three-phonon scattering and randomly sampled four-phonon processes, after a fit of force constants to given forces (12 atoms, 750 three-phonon q-points): 4.8 min on 16 vCPUs (AMD EPYC).", "Together these used 12 vCPU-hours."]}}